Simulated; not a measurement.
{"formula": "GaSiPS", "space_group": "P3m1", "property": "lattice thermal conductivity", "of": {"temperature_K": 600}, "method": {"name": "the phonons' Boltzmann equation with three-phonon, four-phonon and isotope scattering, and wave-like tunnelling between branches, on forces from r²SCAN+rVV10", "program": "The DFT code, phono3py 4.13 and FourPhonon 1.3, with our own scripts for the force constants", "known_error": "In our test of r²SCAN+rVV10 near 300 K on 14 crystals of layers or chains, and none of molecules, it was typically a factor of 1.4 from the measured value, and mostly too high."}, "notes": ["The conductivity is a mean over directions, for the perfect lattice as it is at 0 K, whether or not that survives to this temperature.", "The force constants were fitted to the forces in 150 randomly displaced supercells, with Born charges found by perturbation theory with r²SCAN.", "Across weak bonds the value is the least sure: in three layered crystals, other random supercells moved it by 11 to 24%, and the ratio of the best direction to the worst by up to 37%.", "The strongest bonds set the cubic forces' share, which says little of a loosely held atom.", "The carriers' medians are weighted by the heat that each mode carries, and that of the free path needn't be the product of the other two. These medians follow whichever modes still carry the heat, so more scattering can raise them.", "The carriers' speed along a direction is only its part that way, and the figures that name no direction are of the mean.", "Branches are counted from the lowest at each wavevector.", "The phonons' mesh has 3,969 wavevectors, and a listed mode's share of the heat is that of all its equivalent wavevectors together. The modes nearest Γ also stand for the longer waves that the mesh misses, so their shares, and those of the lowest frequencies, depend on the mesh. The four-phonon rates are sampled at random, so the lifetime and share of a mode that is scattered mostly that way can be far off.", "The grains' walls are taken to scatter every phonon. The values by axis within one grain include tunnelling.", "The crystal is taken as perfectly ordered, and any mixing of its elements on one kind of site, as in a solid solution, would usually lower the conductivity, and greatly if their masses differ widely.", "Wavevectors q are in the reciprocal axes of the conventional cell.", "The remaining notes are on the crystal's structure and ground state.", "The gap in r²SCAN+rVV10 is typically 20 to 30% too narrow, by our tests."], "caution": "Some of these results are doubtful; see the notes after them.", "structure": {"cell": {"a": 3.557, "c": 7.755}, "sites": [["Ga", "1a", 0, 0, 0], ["Si", "1a", 0, 0, 0.3084], ["P", "1b", "1/3", "2/3", 0.4357], ["S", "1c", "2/3", "1/3", 0.8618]], "relaxed_in": "r²SCAN+rVV10", "starting_structure": "a calculated one from the Alexandria database"}, "values": {"conductivity_W_per_m_K": 18, "conductivity_by_axis_W_per_m_K": {"a": 26, "b": 26, "c": 1.4}, "isotopically_pure_conductivity_W_per_m_K": 18, "conductivity_in_100_nm_grains_W_per_m_K": 10, "conductivity_by_axis_within_one_100_nm_grain_W_per_m_K": {"a": 15, "b": 15, "c": 0.67}, "frequency_below_which_heat_is_carried_in_100_nm_grains_cm-1": {"50%": 96, "90%": 183}, "percent_of_heat_by_the_lowest_three_branches_in_100_nm_grains": 61, "lattice_thermal_diffusivity_mm2_per_s": 9.5, "isochoric_heat_capacity_MJ_per_m3_K": 1.87, "heat_carriers": {"median_free_path_nm": 66, "median_speed_km_per_s": 3.2, "median_lifetime_ps": 22, "percent_of_heat_capacity_that_carries_half_the_heat": 2.9}, "heat_carriers_along_the_best_direction": {"median_speed_km_per_s": 2.7, "median_lifetime_ps": 22, "percent_of_heat_capacity_that_carries_half_the_heat": 1.8}, "heat_carriers_along_the_worst_direction": {"median_speed_km_per_s": 1.5, "median_lifetime_ps": 45, "percent_of_heat_capacity_that_carries_half_the_heat": 0.11}, "frequency_below_which_heat_is_carried_cm-1": {"50%": 78, "90%": 170}, "percent_of_heat_by_frequency_cm-1": {"0 to 40": 22, "40 to 60": 15, "60 to 80": 15, "80 to 100": 14, "100 to 120": 9, "120 to 140": 5, "140 to 160": 7, "160 to 180": 7, "180 to 200": 2, "over 200": 5}, "percent_of_heat_by_branch": {"1": 19, "2": 26, "3": 27, "4": 14, "5": 12, "6": 2, "7 to 12": 1}, "modes_that_carry_the_most_heat": [{"branch": 3, "at": "q = (1/21, 0, 0)", "equivalent_wavevectors": 6, "frequency_cm-1": 34, "speed_km_per_s": 6.4, "lifetime_ps": 75, "percent_of_heat": 2.6}, {"branch": 3, "at": "q = (1/21, 0, 1/9)", "equivalent_wavevectors": 6, "frequency_cm-1": 35, "speed_km_per_s": 6.1, "lifetime_ps": 95, "percent_of_heat": 2.6}, {"branch": 2, "at": "q = (0, 1/21, 1/9)", "equivalent_wavevectors": 6, "frequency_cm-1": 21, "speed_km_per_s": 3.8, "lifetime_ps": 160, "percent_of_heat": 1.6}, {"branch": 2, "at": "q = (1/21, 0, 0)", "equivalent_wavevectors": 6, "frequency_cm-1": 21, "speed_km_per_s": 4.0, "lifetime_ps": 120, "percent_of_heat": 1.6}, {"branch": 3, "at": "q = (0, 1/21, 1/9)", "equivalent_wavevectors": 6, "frequency_cm-1": 37, "speed_km_per_s": 6.2, "lifetime_ps": 51, "percent_of_heat": 1.4}, {"branch": 3, "at": "q = (1/21, 1/21, 1/9)", "equivalent_wavevectors": 12, "frequency_cm-1": 57, "speed_km_per_s": 5.4, "lifetime_ps": 38, "percent_of_heat": 1.3}, {"branch": 3, "at": "q = (1/21, 0, 2/9)", "equivalent_wavevectors": 6, "frequency_cm-1": 37, "speed_km_per_s": 5.2, "lifetime_ps": 62, "percent_of_heat": 1.0}, {"branch": 3, "at": "q = (1/21, 1/21, 2/9)", "equivalent_wavevectors": 12, "frequency_cm-1": 59, "speed_km_per_s": 5.1, "lifetime_ps": 32, "percent_of_heat": 0.9}], "heat_capacity_weighted_anharmonic_linewidth_percent_of_frequency": 1.1, "cubic_forces_at_classical_thermal_displacements_percent_of_harmonic": 22, "four_phonon_percent_of_heat_carrying_phonons_scattering": 16, "tunnelling_percent_of_conductivity": 0}, "ground_state": {"method": "r²SCAN+rVV10", "program": "dft", "energy_above_hull_meV_per_atom": 86, "magnetic_order": "none"}, "notes_on_the_results": {"notes": ["The conductivity would be 25% higher without four-phonon scattering, and 10% lower in the relaxation-time approximation.", "Our own correction for the longest sound waves, which phono3py's mesh samples poorly, gives 5% of the conductivity.", "By the fitted force constants, the lowest optical mode at Γ is 92 cm⁻¹, moving the atoms mostly perpendicular to c, with 34% of its kinetic energy on P, 29% on Si and 27% on Ga; and the lowest mode of the waves that double the cell, at A, is 22 cm⁻¹, moving the atoms mostly perpendicular to c, with 46% of its kinetic energy on Ga, 20% on S, 18% on P and 16% on Si. Under 40 cm⁻¹ the fit can be off by tens of cm⁻¹, and can hide a weak instability. A mode can be low because its atoms are heavy, so these shares needn't show which atom is held most loosely.", "A separate calculation of its harmonic spectrum, by frozen waves, found no imaginary mode at its own wavevectors."]}, "run_times": {"this_property": ["Drawing of randomly displaced supercells: 1 s on 4 vCPUs (AMD EPYC).", "r²SCAN+rVV10 single point, 44 runs: from 4 s (28 atoms, 12 k-points) to 18 s (32 atoms, 36 k-points) on 16 vCPUs, summing to 7.3 min.", "r²SCAN+rVV10 single point, 110 runs: from 10 s (16 atoms, 18 k-points) to 29 s (32 atoms, 2×2×2 k-mesh) on 4 vCPUs (Intel Xeon), summing to 32 min.", "r²SCAN DFPT permittivity and Born charges with their ground state (4 atoms, 243 k-points, further k-points of its own for the field's response): 37 s on 4 vCPUs (Intel Xeon).", "phono3py and FourPhonon, phonon Boltzmann transport with three-phonon scattering and randomly sampled four-phonon processes, after a fit of force constants to given forces (4 atoms, 3,969 three-phonon q-points): 3.7 min on 16 vCPUs (Intel Xeon).", "Together these used 5.1 vCPU-hours."]}}